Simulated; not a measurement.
{"formula": "Na9Sn4", "space_group": "P6_3/mmc", "property": "orbital make-up of the electronic states", "method": {"name": "r²SCAN, with Löwdin's projections of the states", "program": "our DFT code", "known_error": "In our tests on 61 crystals, our DFT code and VASP agreed within 0.05 eV on a centre and 1 point on a share nine times in ten, but another choice of orbitals often changes a share by 10 to 60% of itself, and typically moves a centre by 0.1 eV, or by 0.3 for an early metal's d and 0.7 for a metal's p."}, "notes": ["Our DFT code projects the states on free atoms' orbitals, made orthogonal by Löwdin's method, and our own script averages over energy, so counts and shares are approximate.", "A shell's centre is the mean energy of the middle 80% of its filled states, over all its element's atoms, and its marks are the means around their 10% and 90% points. Its count includes its share of the bonds, so a formally empty shell has one too.", "Energies are from the Fermi level, and states are counted down to −17 eV. A shell may have gaps between its marks, so its centre is a mean and needn't be a level. Weight in a distant band can pull a mark far out, and the centre too.", "Densities of states are of both spins, and are converged to about 5%, except beside narrow peaks and in dips. Those at the Fermi level are averaged over about 0.1 eV, so beside a steep edge they take in its tail.", "The rest of the states lies in shells that aren't named, such as most elements' outer s, or in no orbital, as between the atoms. Most metals' empty p shells aren't projected on, so their neighbours' counts and shares take in part of that weight.", "These states are calculated without spin–orbit coupling, which would split Sn 5p."], "structure": {"cell": {"a": 5.39, "c": 28.88}, "sites": [["Na", "2c", "1/3", "2/3", 0.25], ["Na", "4e", 0, 0, 0.1802], ["Na", "4f", "1/3", "2/3", 0.0179], ["Na", "4f", "1/3", "2/3", 0.1339], ["Na", "4f", "1/3", "2/3", 0.5927], ["Sn", "4e", 0, 0, 0.0511], ["Sn", "4f", "1/3", "2/3", 0.7013]], "relaxed_in": "r²SCAN", "starting_structure": "a measured one from the Crystallography Open Database"}, "values": {"filled_shells": {"Sn 5s": {"electrons_per_atom": 1.6, "centre_eV": -6.95, "lower_mark_eV": -8.2, "upper_mark_eV": -4.6}, "Sn 5p": {"electrons_per_atom": 3.5, "centre_eV": -1.59, "lower_mark_eV": -3.4, "upper_mark_eV": -0.5}}, "states_at_the_fermi_level_per_eV_per_atom": 0.3, "mean_states_per_eV_per_atom_in_ranges_from_the_fermi_level": {"−1.5 to 0 eV": 0.43, "−0.3 to 0 eV": 0.28, "0 to 0.3 eV": 0.3, "0 to 1.5 eV": 0.24}, "shares_at_the_fermi_level_percent": {"Sn 5p": 82, "Sn 5s": 2, "the rest": 16}, "states_at_the_fermi_level_per_eV_per_atom_of_its_element": {"Sn 5s": 0.023, "Sn 5p": 0.79}}, "ground_state": {"method": "r²SCAN", "program": "our DFT code", "energy_above_hull_meV_per_atom": 0, "magnetic_order": "none"}, "notes_on_the_results": {"notes": ["Within 1.5 eV of the Fermi level the density of states, per eV and atom and averaged over about 0.1 eV, is highest (0.68) at −1.30 eV. It stays above half of that from −2.18 to −0.73 eV, which reaches beyond those 1.5 eV. Within 1.5 eV of the Fermi level it is lowest (0.11) at +1.05 eV.", "The remaining notes are on the crystal's structure and ground state.", "The crystal's relaxation began in space group Cmcm with 26 atoms in the primitive cell, and ended within 0.03 Å of the higher symmetry of space group P6_3/mmc."]}, "run_times": {"this_property": ["Our DFT code, r²SCAN single point with density of states (26 atoms, 192 k-points, 588-point k-mesh for the density of states): 2.9 min on 16 vCPUs (Intel Xeon)."]}}